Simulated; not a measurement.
{"title": "A matched pair for the selective deposition of HfO₂: HfCp(NMe₂)₃, with Hthd as the inhibitor, on Cu(111) and on HfO₂", "precursor": "HfCp(NMe₂)₃ [(cyclopentadienyl)tris(dimethylamido)hafnium]", "inhibitor": "Hthd [2,2,6,6-tetramethyl-3,5-heptanedione (enol)]", "co-reactant": "H₂O [water]", "series": ["Selective deposition: HfCp(NMe₂)₃ [(cyclopentadienyl)tris(dimethylamido)hafnium], after each inhibitor, on two surfaces. The first is bare Cu(111), and the second is amorphous HfO₂ with 6.7 OH per nm²"], "method": "Plane-wave PAW DFT, on periodic slabs. Learned potentials quenched any glass and proposed the poses and paths, and r²SCAN+rVV10 refined the lowest, so it gives the structures, bond lengths and charges. The other functionals' energies are single points on those structures, with hybrids only where the slab has a gap. A lower pose or path may exist, and only a few sorts of first reaction were searched. On a layer those were up to three sorts at what is left of the surface, and one attack on the inhibitor.", "known_errors": "Such calculations failed our test of whether they predict a measured selectivity. A kinetic rule, which we fixed beforehand, turned their energies into a call of growth on one surface, on the other, or with no selectivity. It was right for 22 of 50 published cases (44%), where always saying “no selectivity” is right for 25. Of the 25 selective cases it got 6 and had 3 backwards, and it called 9 of the other 25 selective. Where all the functionals agreed it was right for 19 of 38. On 24 further cases it got 11, as does that same guess. This tests the slabs, the energies and that rule together, and says nothing of any one energy's accuracy. The simpler comparisons of rates that are given here weren't tested themselves, and neither they nor the methods' agreement should be read as a forecast of whether or where a film grows. Each surface is one small, ideal patch, which is taken to stay as it is. A rate is that of the most reactive site that was found, however scarce, so a face with few such sites can seem as reactive as one with many. Steps, grain boundaries, dirt, later reactions, the precursor's decomposition in the gas and the growth of nuclei are left out, so a ratio of first steps' rates isn't a film's selectivity. This method's transition states missed our check against measurements: r²SCAN+rVV10 put 18 of 19, mostly of small molecules on silicon and metals, lower against the gas than experiments do, and was off by 0.38 eV on average (76% of their mean size, or 3.7 decades in a rate at 250 °C), and rev-vdW-DF2 by 0.30 eV (59%). A second check judged r²SCAN+rVV10's mean errors by pass marks that we fixed beforehand. Its measurements are mostly of small molecules, and its desorptions mostly of weakly bound ones, near 200 K. The 55 free-energy barriers to desorption from metals were 22% off, mostly too high, which passes, but is no better than guessing one value for all (rev-vdW-DF2 was 30% off, mostly too low, and misses). Without Au and Ag r²SCAN+rVV10's error is 32%, which would miss. The 31 on bare oxides and graphite were 18% off, which passes (rev-vdW-DF2 was 29% off, and misses). The 20 prefactors of desorption were 1.5 decades off, mostly too high, which only just passes, but is no better than guessing one value for all. The 16 free-energy barriers to a first reaction on metals were 26% off, mostly too low, which misses (rev-vdW-DF2 was 26% off, mostly too low, and misses). The 14 free-energy barriers to a layer's decomposition on metals were 51% off, mostly too high, which misses, and is no better than guessing one value for all (rev-vdW-DF2 was 50% off, and misses). The worst was four times too high, in a perfect layer that left its fragments no free site, and 3 more layers gave no value. The 10 chances that a precursor reacts at a collision were 4.2 decades off, too high in 8, which misses, and is no better than guessing one value for all (rev-vdW-DF2 was 4.0 decades off, too high in 8, and misses). About half of those references are our estimates from the dose that saturates a face, whereas the calculation is for its best site. The 12 chances that H₂ or CH₄ reacts at a collision with a metal were 1.6 decades off, too high in 12, which passes (rev-vdW-DF2 was 1.0 decades off, too high in 10, and passes). The 43 full layers' densities were 27% off, which misses. On metals the outcome was right for 42 of 43 molecules that react on heating, and 18 of 27 that leave whole, which misses. Another 5 of its slowest cases hadn't ended. No rate was checked for a precursor of Mo, Ru or Hf, on a native oxide, or for any precursor on a layer.", "definitions": "Energies are electronic ones, in eV, with no zero-point term. A binding energy, a top and a reaction energy count from the surface and the molecule apart, and are negative where they lie lower. A reaction's top is its highest saddle, or what stands in for one, and its products may lie higher still. Its barrier is that top above the whole molecule's bound state, as it's given. No barrier was searched between that state and the gas or a path's start, so the desorption barrier is taken as the binding's size. A reaction's values are those of the site where its path was followed, and its product may lie lower at another. A table of the fastest reaction's rates takes each method's own fastest at each temperature. But on a layer each reaction's way in from the gas was followed too, and gives the top where it's the harder step. A layer's loss counts from the intact layer, with any co-reactant apart. It's that of one of the better-held molecules, so a weaker one may go sooner, and the last ones later. A method that has no value for it is given r²SCAN+rVV10's in the fates. Those and the uptakes are a freshly dosed layer's, before any co-reactant. A star marks what is bound to the surface, and ·H a molecule or ligand that has taken up a hydrogen.", "rates": {"about": "Rates are by transition-state theory, from each named method's energies on r²SCAN+rVV10's structures, with a value for each temperature. The spread is the range of the methods' logarithms. rev-vdW-DF2 and optB88-vdW are close kin, so their agreement shows little. Gases are ideal, with their translation, rigid rotation, symmetry number and spin. Calculated vibrations are r²SCAN+rVV10's harmonic ones, of the whole molecule and of the surface's light atoms that it engages. A small imaginary one counts as real, and any under 50 cm⁻¹ is raised to that. Estimated vibrations come from a rule of ours, which turns a gas's rigid motions into soft vibrations and is fitted to calculated ones, so their prefactors are only typical ones. On 919 calculated states, most of them outside that fit, it misses the free energy's thermal part by 12% on average (about 13-fold in a rate at 280 °C), and by far more with bulky ligands, so it's shifted to match a like calculated state where there is one. For a bulky precursor that is bonded or reacting on an insulator's layer, that shift instead comes from fits of ours to how tightly its structure is held, made on about 4,000 calculated states. With each face left out in turn, they miss those states' thermal part by 5% on average (about threefold in a rate at 250 °C). They're less sure in the most crowded states, and at a top that is no saddle. On a conductor's layer the same fits are used, and are less sure, since they were made on insulators. They're corrected there by half of their mean miss on the clean face, for that precursor or else for others. Every site is taken to cover 0.2 nm², to match the calculated one, to ignore its neighbours and to trap each molecule that strikes it while it's empty. Desorption follows from that by detailed balance. “At once” marks a constant over kT/h, about 10¹³ s⁻¹, where this theory fails and no spread is given. A reaction's rate is how fast an unreacted site is converted for good, if that were its only reaction. A product can fall back until its by-product leaves, or until a further step uses it up, which is assumed to take a second. Only the time that a site spends unreacted is counted, so a rate can exceed that step's. A layer's group that leaves as a molecule counts as lost only once it's in the gas. An H atom that splits off an arriving molecule on a metal is assumed not to return. The rate includes the wait for a molecule, so it can't exceed the collisions, and methods that all reach that limit may still differ on the barrier. Tunnelling, other conformers and a weakly bound molecule's free gliding are left out, so the spread isn't the whole error. These are single steps on an ideal face, and not rates of growth.", "celsius": [150, 250, 350], "pressures_Pa": {"precursor": 10, "inhibitor": 100, "co-reactant": 100}}, "surfaces": {"Cu(111)": {"is": "bare Cu(111)", "work_function_eV": {"r²SCAN+rVV10": 4.93}}, "HfO₂": {"is": "amorphous HfO₂ with 6.7 OH per nm²", "note": "This is one patch of 1.2 nm² of one glass, whose sites differ from each other and from other patches'.", "slab's_band_edges_from_the_vacuum_eV": {"r²SCAN+rVV10": {"highest_filled": -5.69, "lowest_empty": -1.4}, "HSE06-D3(BJ)": {"highest_filled": -6.39, "lowest_empty": -1.07}}}}, "precursor_on_the_clean_surfaces": {"Cu(111)": {"cell": "0.88 nm², 64 atoms before the gas, 4×4 k-points and 510 eV", "doubts": ["Some of these results are doubtful; see the notes after them."], "whole_molecule": {"held_by": "3 bonds between its N and the face's Cu and 3 bonds between its Hf and the face's Cu", "shortest_distances_Å": {"its N to the face's Cu": 2.24, "its Hf to the face's Cu": 3.09}, "its_most_stretched_bond": "Hf–N, by 4%", "bader_charge_of_the_bound_molecule_e": 0.0, "binding_energy_eV": {"r²SCAN+rVV10": -1.37, "rev-vdW-DF2": -0.8, "optB88-vdW": -1.01, "spread": "0.57 eV (42%)"}, "vibrations": "calculated", "desorption": {"log10_prefactor_per_second_at_250_C": 21.4, "log10_rate_constant_per_second": {"r²SCAN+rVV10": [5.9, 8.9, 10.8], "rev-vdW-DF2": [12.6, "at once", "at once"], "optB88-vdW": [10.1, 12.3, "at once"], "spread": [6.7, null, null]}}}, "fastest_reaction_by_r²SCAN+rVV10_at_250_C": {"equation": "HfCp(NMe₂)₃ → C₁₁H₂₂HfN₃* + H*, by C–H scission", "doubts": ["Some of these results are doubtful; see the notes after them."], "sort": "scission of one of its C–H bonds", "lengths_at_its_top_Å": {"C–H, parting": 1.83}, "bader_charge_of_the_gas's_atoms_at_its_end_e": 0.03, "reaction_energy_eV": {"r²SCAN+rVV10": -0.87, "rev-vdW-DF2": -0.5, "optB88-vdW": -0.7, "spread": "0.37 eV (43%)"}, "vibrations": "calculated", "log10_prefactor_per_second_at_250_C": 15.0, "notes_on_the_results": {"doubts": ["By r²SCAN+rVV10 at 250 °C its H could return within a second, so its rate holds only if that H is carried off."]}}, "other_reactions": [{"equation": "HfCp(NMe₂)₃ → Hf(C₅H₅)(NMe₂)₂* + NMe₂*", "doubts": ["Some of these results are doubtful; see the notes after them."], "r²SCAN+rVV10": {"reaction_energy_eV": -1.3}, "notes_on_the_results": {"doubts": ["At 250 °C its product mostly falls back.", "On its path the molecule comes near its periodic image, so the values include that contact."]}}, {"equation": "HfCp(NMe₂)₃ → Hf(NMe₂)₃* + C₅H₅*", "doubts": ["Some of these results are doubtful; see the notes after them."], "r²SCAN+rVV10": {"reaction_energy_eV": -1.75}, "notes_on_the_results": {"doubts": ["Another proposed path, which might be lower, came to nothing in DFT.", "On its path the molecule comes near its periodic image, so the values include that contact.", "Its reaction energy is that of a lower form of the product, to which no way was calculated."]}}], "notes_on_the_results": {"doubts": ["The bound molecule comes within 2.3 Å of its periodic image, so its energy includes that contact."]}}, "HfO₂": {"cell": "1.19 nm², 105 atoms before the gas, 1×1 k-points and 540 eV", "doubts": ["Some of these results are doubtful; see the notes after them."], "whole_molecule": {"held_by": "1 bond between its Hf and the face's O, 1 bond between its N and the face's Hf and 1 hydrogen bond between its N and the face's H", "shortest_distances_Å": {"its Hf to the face's O": 2.12, "its N to the face's Hf": 2.43, "its N to the face's H": 1.7}, "its_most_stretched_bond": "Hf–N, by 14%", "bader_charge_of_the_bound_molecule_e": 0.07, "binding_energy_eV": {"r²SCAN+rVV10": -1.75, "rev-vdW-DF2": -1.42, "optB88-vdW": -1.76, "HSE06-D3(BJ)": -1.78, "ωB97M-V": -1.88, "spread": "0.46 eV (26%)"}, "vibrations": "calculated"}, "fastest_reaction_by_r²SCAN+rVV10_at_250_C": {"equation": "O–H* + HfCp(NMe₂)₃ → O–Hf(C₅H₅)(NMe₂)₂* + HNMe₂", "doubts": ["Some of these results are doubtful; see the notes after them."], "sort": "exchange of its NMe₂ with the face's O–H", "lengths_at_its_top_Å": {"O–H, parting": 1.12, "H–N, forming": 1.45, "Hf–O, forming": 2.11}, "reaction_energy_with_the_by_product_in_the_gas_eV": {"r²SCAN+rVV10": -1.68, "rev-vdW-DF2": -1.4, "optB88-vdW": -1.63, "HSE06-D3(BJ)": -1.87, "ωB97M-V": -1.83, "spread": "0.47 eV (28%)"}, "the_same_with_the_product_settled_to_a_lower_form_which_the_rates_do_not_use_eV": {"r²SCAN+rVV10": -1.89, "rev-vdW-DF2": -1.62, "optB88-vdW": -1.85, "HSE06-D3(BJ)": -2.09, "ωB97M-V": -2.02, "spread": "0.47 eV (25%)"}, "desorption_barrier_of_the_by_product_eV": {"r²SCAN+rVV10": 0.79, "rev-vdW-DF2": 0.63, "optB88-vdW": 0.79, "HSE06-D3(BJ)": 0.6, "ωB97M-V": 0.87, "spread": "0.27 eV (34%)"}, "vibrations": "calculated", "log10_prefactor_per_second_at_250_C": 12.5, "notes_on_the_results": {"doubts": ["Another proposed path, which might be lower, came to nothing in DFT."]}}, "other_reactions": [{"equation": "HfCp(NMe₂)₃ → Hf(C₅H₅)(NMe₂)₂* + NMe₂*", "doubts": ["Some of these results are doubtful; see the notes after them."], "r²SCAN+rVV10": {"reaction_energy_eV": -1.46}, "notes_on_the_results": {"doubts": ["No barrier was found.", "At 250 °C its product mostly falls back.", "Its path starts from a shallow minimum 1.08 eV above the bound molecule in r²SCAN+rVV10, so a molecule that has settled needs at least that much.", "On its path the molecule comes near its periodic image, so the values include that contact.", "Its reaction energy is that of a lower form of the product, to which no way was calculated."]}}, {"equation": "O–H* + HfCp(NMe₂)₃ → O–Hf(NMe₂)₃* + CpH", "doubts": ["Some of these results are doubtful; see the notes after them."], "r²SCAN+rVV10": {"reaction_energy_with_the_by_product_in_the_gas_eV": -0.36, "the_same_with_the_product_settled_to_a_lower_form_which_the_rates_do_not_use_eV": -1.19}, "notes_on_the_results": {"doubts": ["On its path the molecule comes near its periodic image, so the values include that contact."]}}], "notes_on_the_results": {"doubts": ["The face has rearranged under the bound molecule, in that 1 of its Hf–O bonds parted. The binding includes that, and no barrier to it was searched for."]}}}, "inhibitor_on_the_clean_surfaces": {"Cu(111)": {"cell": "1.48 nm², 108 atoms before the gas, 3×3 k-points and 540 eV", "whole_molecule": {"held_by": "no bond or hydrogen bond, going by distances", "shortest_distances_Å": {"its O to the face's Cu": 2.36}, "bader_charge_of_the_bound_molecule_e": -0.08, "binding_energy_eV": {"r²SCAN+rVV10": -1.01, "rev-vdW-DF2": -0.69, "optB88-vdW": -0.93, "spread": "0.32 eV (32%)"}, "vibrations": "calculated", "desorption": {"log10_prefactor_per_second_at_250_C": 17.1, "log10_rate_constant_per_second": {"r²SCAN+rVV10": [5.8, 8.0, 9.5], "rev-vdW-DF2": [9.6, 11.1, 12.0], "optB88-vdW": [6.7, 8.7, 10.1], "spread": [3.8, 3.1, 2.5]}}}, "fastest_reaction_by_r²SCAN+rVV10_at_250_C": {"equation": "Hthd → thd* + H*, by O–H scission", "doubts": ["Some of these results are doubtful; see the notes after them."], "sort": "scission of its O–H bond", "lengths_at_its_top_Å": {"O–H, parting": 1.37}, "bader_charge_of_the_gas's_atoms_at_its_end_e": -1.08, "reaction_energy_eV": {"r²SCAN+rVV10": -1.32, "rev-vdW-DF2": -0.55, "optB88-vdW": -0.76, "spread": "0.77 eV (58%)"}, "vibrations": "calculated", "log10_prefactor_per_second_at_250_C": 13.2, "notes_on_the_results": {"doubts": ["By r²SCAN+rVV10 at 250 °C its H could return within a second, so its rate holds only if that H is carried off."]}}, "other_reactions": [{"equation": "Hthd → C₁₁H₁₉O₂* + H*, by C–H scission", "r²SCAN+rVV10": {"reaction_energy_eV": -0.39}}]}, "HfO₂": {"cell": "2.39 nm², 210 atoms before the gas, 1×1 k-points and 540 eV", "whole_molecule": {"held_by": "1 bond between its O and the face's Hf and 1 hydrogen bond between its H and the face's O", "shortest_distances_Å": {"its O to the face's Hf": 2.22, "its H to the face's O": 1.38}, "its_most_stretched_bond": "O–H, by 5%", "bader_charge_of_the_bound_molecule_e": -0.03, "binding_energy_eV": {"r²SCAN+rVV10": -1.7, "rev-vdW-DF2": -1.34, "optB88-vdW": -1.72, "HSE06-D3(BJ)": -1.77, "ωB97M-V": -1.76, "spread": "0.43 eV (25%)"}, "vibrations": "calculated", "desorption": {"log10_prefactor_per_second_at_250_C": 18.9, "log10_rate_constant_per_second": {"r²SCAN+rVV10": [-0.6, 5.7], "rev-vdW-DF2": [3.7, 6.6, 8.6], "optB88-vdW": [-0.8, 3.0, 5.5], "HSE06-D3(BJ)": [-1.4, 2.5], "ωB97M-V": [-1.2, 2.6]}}}, "fastest_reaction_by_r²SCAN+rVV10_at_250_C": {"equation": "OH* + Hthd → thd* + H₂O", "doubts": ["Some of these results are doubtful; see the notes after them."], "sort": "condensation of its O–H with the face's O–H group", "desorption_barrier_of_the_by_product_eV": {"r²SCAN+rVV10": 0.92, "rev-vdW-DF2": 0.86, "optB88-vdW": 0.91, "HSE06-D3(BJ)": 0.88, "ωB97M-V": 0.88, "spread": "0.06 eV (7%)"}, "vibrations": "calculated and estimated", "notes_on_the_results": {"doubts": ["No barrier was found on the path to its product, so its rate is an upper limit."]}}, "other_reactions": [{"equation": "Hthd → thd* + H*, by O–H scission", "doubts": ["Some of these results are doubtful; see the notes after them."], "r²SCAN+rVV10": {"reaction_energy_eV": -1.81}, "notes_on_the_results": {"doubts": ["At 250 °C its product mostly falls back.", "Another proposed path, which might be lower, came to nothing in DFT.", "Its top has no imaginary vibration among the atoms that were moved, so it's very flat, or needs more of the face to move."]}}]}}, "inhibitor_layers": {"Cu(111)": {"form": "a layer of C₁₁H₁₉O₂ from Hthd, held by O–Cu bonds (Hthd → C₁₁H₁₉O₂* + ½ H₂)", "molecules_in_the_cell": 2, "molecules_per_nm2": 1.3, "height_Å": 5.8, "bonds_to_the_face": {"O–Cu": {"for_each_molecule": 4.0, "mean_Å": 2.15}}, "share_of_the_face_hidden_from_above": 0.73, "widest_opening_from_above_Å": 2.8, "widest_opening_with_one_missing_Å": 7.9, "energy_of_adding_the_first_eV": {"r²SCAN+rVV10": -1.0, "rev-vdW-DF2": -0.41, "optB88-vdW": -0.68, "spread": "0.59 eV (59%)"}, "loss_by_H₂O": {"equation": "C₁₁H₁₉O₂* + H₂O → Hthd + OH*", "doubts": ["Some of these results are doubtful; see the notes after them."], "note": "In r²SCAN+rVV10 its top is crossed far faster than this, and the rate is set by the escape of what leaves.", "reaction_energy_with_the_by_product_adsorbed_eV": {"r²SCAN+rVV10": -0.29, "rev-vdW-DF2": -0.37, "optB88-vdW": -0.41, "spread": "0.12 eV (41%)"}, "reaction_energy_with_the_by_product_in_the_gas_eV": {"r²SCAN+rVV10": 0.67, "rev-vdW-DF2": 0.37, "optB88-vdW": 0.68, "spread": "0.31 eV (46%)"}, "vibrations": "calculated", "log10_rate_per_molecule_per_second": {"r²SCAN+rVV10": [-1.3, 0.2, 1.2], "rev-vdW-DF2": [2.3, 3.1, 3.6], "optB88-vdW": [-1.4, 0.1, 1.1], "spread": [3.7, 3.0, 2.5]}, "notes_on_the_results": {"doubts": ["This is of H₂O's binding. The face has rearranged under the bound molecule, in that 3 of its Cu–O bonds parted. The binding includes that, and no barrier to it was searched for."]}}}, "HfO₂": {"form": "a layer of C₁₁H₁₉O₂ from Hthd, held by O–Hf bonds, in place of some of the face's OH (Hthd + OH* → C₁₁H₁₉O₂* + H₂O)", "molecules_in_the_cell": 2, "molecules_per_nm2": 1.7, "height_Å": 4.7, "bonds_to_the_face": {"O–Hf": {"for_each_molecule": 2.0, "mean_Å": 2.19}}, "hydrogen_bonds": {"the face's O–H to its O": {"for_each_molecule": 1.0, "mean_Å": 2.18}}, "share_of_the_face_hidden_from_above": 0.89, "widest_opening_from_above_Å": 1.5, "face's_protons_left_in_the_cell": {"O–H": 6}, "energy_of_adding_the_first_eV": {"r²SCAN+rVV10": -0.89, "rev-vdW-DF2": -0.72, "optB88-vdW": -0.99, "HSE06-D3(BJ)": -0.93, "ωB97M-V": -1.01, "spread": "0.29 eV (33%)"}, "loss_by_heat": {"equation": "C₁₁H₁₉O₂* + H* → Hthd", "reaction_energy_with_the_by_product_in_the_gas_eV": {"r²SCAN+rVV10": 2.06, "rev-vdW-DF2": 1.81, "optB88-vdW": 2.26, "HSE06-D3(BJ)": 1.99, "ωB97M-V": 2.22, "spread": "0.45 eV (22%)"}, "vibrations": "calculated", "log10_rate_per_molecule_per_second": {"r²SCAN+rVV10": [-4.2, 0.2, 2.9], "rev-vdW-DF2": [-1.4, 1.8, 3.6], "optB88-vdW": [-6.6, -1.7, 1.6], "HSE06-D3(BJ)": [-3.4, 0.5, 2.6], "ωB97M-V": [-6.1, -1.3, 1.9], "spread": [3.5, 2.0]}}, "loss_by_H₂O": {"equation": "C₁₁H₁₉O₂* + H₂O → Hthd + OH*", "doubts": ["Some of these results are doubtful; see the notes after them."], "reaction_energy_with_the_by_product_in_the_gas_eV": {"r²SCAN+rVV10": 1.14, "rev-vdW-DF2": 0.99, "optB88-vdW": 1.38, "HSE06-D3(BJ)": 1.14, "ωB97M-V": 1.37, "spread": "0.39 eV (34%)"}, "vibrations": "calculated", "log10_rate_per_molecule_per_second": {"rev-vdW-DF2": [-9.2, -6.9, -5.5], "optB88-vdW": [-9.5, -6.3, -5.0], "HSE06-D3(BJ)": [-10.2, -7.7, -6.2], "ωB97M-V": [-9.7, -6.0, -4.6]}, "notes_on_the_results": {"doubts": ["On its path the molecule comes near its periodic image, so the values include that contact."]}}}}, "precursor_on_a_full_layer": {"Cu(111)": {"cell": "1.48 nm², with 172 atoms in the slab and its layer, 2×2 k-points and a cutoff of 540 eV", "doubts": ["Some of these results are doubtful; see the notes after them."], "not_searched": ["The clean face's reaction HfCp(NMe₂)₃ → Hf(NMe₂)₃* + C₅H₅* wasn't searched here."], "whole_molecule": {"held_by": "no bond or hydrogen bond, going by distances", "shortest_distances_Å": {"its Hf to an inhibitor's H": 3.07}, "height_of_its_Hf_above_the_undisturbed_layer's_highest_heavy_atom_Å": 0.7, "bader_charge_of_the_bound_molecule_e": -0.01, "binding_energy_eV": {"r²SCAN+rVV10": -0.97, "rev-vdW-DF2": -0.78, "optB88-vdW": -1.24, "spread": "0.46 eV (47%)"}, "vibrations": "estimated", "desorption": {"log10_prefactor_per_second_at_250_C": 19.1, "log10_rate_constant_per_second": {"r²SCAN+rVV10": [8.9, 10.9, 12.2], "rev-vdW-DF2": [11.1, 12.6, "at once"], "optB88-vdW": [5.7, 8.3, 10.0], "spread": [5.4, 4.3, null]}}}, "fastest_reaction_by_r²SCAN+rVV10_at_250_C": {"equation": "HfCp(NMe₂)₃ → C₁₁H₂₂HfN₃* + H*, by C–H scission", "doubts": ["Some of these results are doubtful; see the notes after them."], "sort": "scission of one of its C–H bonds", "lengths_at_its_top_Å": {"C–H, parting": 1.9}, "reaction_energy_eV": {"r²SCAN+rVV10": 0.14, "rev-vdW-DF2": 0.26, "optB88-vdW": -0.18, "spread": "0.44 eV (314%)"}, "vibrations": "estimated", "log10_prefactor_per_second_at_250_C": 11.4, "notes_on_the_results": {"doubts": ["By r²SCAN+rVV10 at 250 °C its H could return within a second, so its rate holds only if that H is carried off.", "Its product has a HfC₁₁H₂₂N₃ with no bond to the face or the layer. Whether that would stay wasn't calculated.", "The search moved inhibitors by up to 2.6 Å across the face, and the energies include that. No barrier to those moves was calculated, so the layer may block more than this shows."]}}, "other_reactions": [{"equation": "HfCp(NMe₂)₃ → Hf(C₅H₅)(NMe₂)₂* + NMe₂*", "doubts": ["Some of these results are doubtful; see the notes after them."], "r²SCAN+rVV10": {"reaction_energy_eV": 0.84}, "notes_on_the_results": {"doubts": ["At 250 °C its product mostly falls back.", "Its saddle wasn't followed down to the reactants and the products.", "The search moved inhibitors by up to 2.8 Å across the face, and the energies include that. No barrier to those moves was calculated, so the layer may block more than this shows."]}}], "notes_on_the_results": {"doubts": ["The search moved inhibitors by up to 2.2 Å across the face, and the energies include that. No barrier to those moves was calculated, so the layer may block more than this shows."]}}, "HfO₂": {"note": "These take the layer as given, though r²SCAN+rVV10 doesn't show it to stay at 250 or 350 °C.", "cell": "1.19 nm², with 165 atoms in the slab and its layer, 1×1 k-points and a cutoff of 540 eV", "not_searched": ["The clean face's reaction O–H* + HfCp(NMe₂)₃ → O–Hf(NMe₂)₃* + CpH wasn't searched here.", "The clean face's reaction HfCp(NMe₂)₃ → Hf(C₅H₅)(NMe₂)₂* + NMe₂* wasn't searched here."], "whole_molecule": {"held_by": "no bond or hydrogen bond, going by distances", "shortest_distances_Å": {"its H to an inhibitor's H": 2.19}, "height_of_its_Hf_above_the_undisturbed_layer's_highest_heavy_atom_Å": 1.6, "bader_charge_of_the_bound_molecule_e": 0.01, "binding_energy_eV": {"r²SCAN+rVV10": -0.77, "rev-vdW-DF2": -0.67, "optB88-vdW": -1.01, "HSE06-D3(BJ)": -0.78, "ωB97M-V": -0.89, "spread": "0.34 eV (44%)"}, "vibrations": "estimated", "desorption": {"log10_prefactor_per_second_at_250_C": 19.1, "log10_rate_constant_per_second": {"r²SCAN+rVV10": [11.2, 12.7, "at once"], "rev-vdW-DF2": [12.4, "at once", "at once"], "optB88-vdW": [8.4, 10.4, 11.8], "HSE06-D3(BJ)": [11.1, 12.6, "at once"], "ωB97M-V": [9.9, 11.6, 12.8], "spread": [4.0, null, null]}}}}}, "precursor_on_a_layer_with_one_molecule_missing": {"Cu(111)": {"cell": "1.48 nm², with 140 atoms in the slab and its layer, 2×2 k-points and a cutoff of 540 eV", "not_searched": ["No further reaction was searched, since in the learned potential the precursor reacts freely with the face itself."], "whole_molecule": {"held_by": "no bond or hydrogen bond, going by distances", "shortest_distances_Å": {"its H to the face's Cu": 2.2}, "height_of_its_Hf_above_the_undisturbed_layer's_highest_heavy_atom_Å": -0.9, "bader_charge_of_the_bound_molecule_e": -0.05, "binding_energy_eV": {"r²SCAN+rVV10": -1.43, "rev-vdW-DF2": -1.2, "optB88-vdW": -1.58, "spread": "0.38 eV (27%)"}, "vibrations": "estimated", "desorption": {"log10_prefactor_per_second_at_250_C": 19.1, "log10_rate_constant_per_second": {"r²SCAN+rVV10": [3.4, 6.4, 8.5], "rev-vdW-DF2": [6.1, 8.6, 10.3], "optB88-vdW": [1.6, 5.0, 7.2], "spread": [4.5, 3.6, 3.1]}}}, "fastest_reaction_by_r²SCAN+rVV10_at_250_C": {"equation": "HfCp(NMe₂)₃ → C₁₁H₂₂HfN₃* + H*, by C–H scission", "doubts": ["Some of these results are doubtful; see the notes after them."], "sort": "scission of one of its C–H bonds", "lengths_at_its_top_Å": {"C–H, parting": 1.84}, "reaction_energy_eV": {"r²SCAN+rVV10": -0.94, "rev-vdW-DF2": -0.71, "optB88-vdW": -1.03, "spread": "0.32 eV (34%)"}, "vibrations": "estimated", "log10_prefactor_per_second_at_250_C": 13.0, "notes_on_the_results": {"doubts": ["By r²SCAN+rVV10 at 250 °C its H could return within a second, so its rate holds only if that H is carried off.", "Its product has a HfC₁₁H₂₂N₃ with no bond to the face or the layer. Whether that would stay wasn't calculated.", "The search moved inhibitors by up to 2.6 Å across the face, and the energies include that. No barrier to those moves was calculated, so the layer may block more than this shows."]}}}, "HfO₂": {"note": "These take the layer as given, though r²SCAN+rVV10 doesn't show it to stay at 250 or 350 °C.", "cell": "1.19 nm², with 135 atoms in the slab and its layer, 1×1 k-points and a cutoff of 540 eV", "not_searched": ["The clean face's reaction O–H* + HfCp(NMe₂)₃ → O–Hf(NMe₂)₃* + CpH wasn't searched here.", "The clean face's reaction HfCp(NMe₂)₃ → Hf(C₅H₅)(NMe₂)₂* + NMe₂* wasn't searched here."], "whole_molecule": {"held_by": "no bond or hydrogen bond, going by distances", "shortest_distances_Å": {"its H to the face's Hf": 2.93}, "height_of_its_Hf_above_the_undisturbed_layer's_highest_heavy_atom_Å": -1.5, "bader_charge_of_the_bound_molecule_e": 0.02, "binding_energy_eV": {"r²SCAN+rVV10": -1.14, "rev-vdW-DF2": -0.91, "optB88-vdW": -1.44, "HSE06-D3(BJ)": -1.34, "ωB97M-V": -1.32, "spread": "0.53 eV (46%)"}, "vibrations": "estimated", "desorption": {"log10_prefactor_per_second_at_250_C": 19.1, "log10_rate_constant_per_second": {"r²SCAN+rVV10": [6.9, 9.2, 10.8], "rev-vdW-DF2": [9.6, 11.4, 12.6], "optB88-vdW": [6.3, 8.3], "HSE06-D3(BJ)": [4.4, 7.3, 9.2], "ωB97M-V": [4.7, 7.5, 9.3]}}}, "fastest_reaction_by_r²SCAN+rVV10_at_250_C": {"equation": "O–H* + HfCp(NMe₂)₃ → O–Hf(C₅H₅)(NMe₂)₂* + HNMe₂", "doubts": ["Some of these results are doubtful; see the notes after them."], "sort": "exchange of its NMe₂ with the face's O–H", "lengths_at_its_top_Å": {"O–H, parting": 0.98, "H–N, forming": 1.92, "Hf–O, forming": 2.37}, "reaction_energy_with_the_by_product_in_the_gas_eV": {"r²SCAN+rVV10": -1.41, "rev-vdW-DF2": -1.16, "optB88-vdW": -1.61, "HSE06-D3(BJ)": -1.69, "ωB97M-V": -1.57, "spread": "0.53 eV (38%)"}, "desorption_barrier_of_the_by_product_eV": {"r²SCAN+rVV10": 0.25, "rev-vdW-DF2": 0.15, "optB88-vdW": 0.3, "HSE06-D3(BJ)": 0.16, "ωB97M-V": 0.33, "spread": "0.18 eV (72%)"}, "vibrations": "calculated and estimated", "log10_prefactor_per_second_at_250_C": 11.0, "notes_on_the_results": {"doubts": ["Other bonds changed too, or an inhibitor was pushed up, and the energies include that."]}}}}, "comparison": {"about": "These are calculated steps on ideal slabs, and no forecast of whether or where a film grows, even where the methods agree. A rule that we built on such steps called 22 of 50 published cases of selective deposition rightly (44%), where always saying “no selectivity” gets 25. What follows comes from the same states as the rates above. The precursor's uptake is how often an empty site gains it for at least a second. Where the bound molecule stays that long, every collision is assumed to count, less any that a calculated saddle before that state turns back. Otherwise it's the collisions times the chance of its likeliest reaction that leaves its central atom there. It has a range where a product can fall back or carry that atom off, or where the whole molecule, if it ignored its neighbours, would fill most sites but leaves within a second, as the further step that uses that state up takes a second or no time. Where r²SCAN+rVV10 has a by-product leave within that second, its calculated exit is the further step, and gives no range. By our own criterion the inhibitor stays where a lone molecule takes the layer's form within 100 s at 100 Pa, and then can't return to the gas within a second. A form that loses an H to a metal, or an acidic one to a bare metallic nitride's N or a metal's adsorbed O (whose hop to the metal is assumed), stays instead unless it's over 0.2 eV uphill in free energy, with that H adsorbed or gone as H₂ at 0.1 Pa, and always where we lack the H's energy. The layer is then taken to be complete, unless heat removes one of its molecules, or takes one over the top of a scission on a metal (other than a β hydrogen's), within a second, which may only thin it, and the precursor then has no rate. Nor has it where a form that wouldn't last crosses such a top, or loses one of two fragments other than H, sooner than it returns to the gas. Otherwise, where no form stays the surface is taken to be clean, though a few molecules may still break there, and where only another form does, whose layer wasn't calculated, the precursor has no rate. A layer is full by our own cut-off on what a further molecule gains, and a missing molecule's site is as it was before the inhibitor came. Further bonds, cross-links and reactions of a molecule's leftover ligands are left out, and only a few sorts of loss were searched. A form that has given off a by-product is assumed not to return, though on a hydroxylated oxide it might, by taking a neighbouring OH's proton.", "the_inhibitor's_fate": {"Cu(111)": {"note": "These leave out its decomposition, which has no calculated rate.", "r²SCAN+rVV10": ["stays unless it decomposes", "stays unless it decomposes", "stays unless it decomposes"], "rev-vdW-DF2": ["reacts too slowly to stay", "doesn't stay", "doesn't stay"], "optB88-vdW": ["stays unless it decomposes", "stays unless it decomposes", "stays unless it decomposes"]}, "HfO₂": {"r²SCAN+rVV10": ["stays", "thins or decomposes", "thins or decomposes"], "rev-vdW-DF2": ["stays", "thins or decomposes", "thins or decomposes"], "optB88-vdW": ["stays", "stays", "thins or decomposes"], "HSE06-D3(BJ)": ["stays", "thins or decomposes", "thins or decomposes"], "ωB97M-V": ["stays", "stays", "thins or decomposes"]}}, "log10_of_the_precursor's_uptake_on_Cu(111)_over_that_on_HfO₂": {"without the inhibitor": {"r²SCAN+rVV10": [0.0, -0.1, -0.8], "rev-vdW-DF2": [-1.6, -2.5, -2.8], "optB88-vdW": [-0.1, -0.8, -1.6], "spread": [1.6, 2.4, 2.0]}}, "at_250_C": {"the inhibitor": "By r²SCAN+rVV10, on Cu(111) the inhibitor stays unless it decomposes, and on HfO₂ it thins or decomposes. On Cu(111) the layer's form lasts only if the H that it loses is carried off. On Cu(111) H₂O removes a better-held molecule of the layer in about 10^0 s (C₁₁H₁₉O₂* + H₂O → Hthd + OH*, +0.7 eV). What that leaves can differ from the calculated gap. On Cu(111) no rate is given for the layer's loss by heat. On HfO₂ heat removes a better-held molecule of the layer in about 10^0 s (C₁₁H₁₉O₂* + H* → Hthd, +2.1 eV). What that leaves can differ from the calculated gap. By rev-vdW-DF2, on Cu(111) it doesn't stay. By optB88-vdW and ωB97M-V, on HfO₂ it stays.", "without the inhibitor": "By r²SCAN+rVV10, on Cu(111) the precursor is taken up by reacting (HfCp(NMe₂)₃ → C₁₁H₂₂HfN₃* + H*, by C–H scission), at about 10^4 s⁻¹. On Cu(111) that holds only if the H that it loses doesn't return, which is unlikely unless it reacts further, as the step is uphill in free energy even with that H gone as H₂. On HfO₂ the precursor is taken up by reacting (O–H* + HfCp(NMe₂)₃ → O–Hf(C₅H₅)(NMe₂)₂* + HNMe₂), at about 10^4 s⁻¹. Its calculated uptake is within tenfold on the two by r²SCAN+rVV10 and optB88-vdW, but at least tenfold faster on HfO₂ by rev-vdW-DF2. It's over 1 s⁻¹ on both by all 3 methods."}}, "run_times": {"about": "Measured hours of all the calculations that this pair draws on, most of which other records share. A card is a GPU.", "programs": ["dft", "dft", "PET-MAD-S 1.6.0", "dft-python", "simple-dftd3 1.7"], "r²SCAN+rVV10": {"core_hours": 3457.43, "card_hours": 0.13}, "rev-vdW-DF2": {"core_hours": 245.05}, "optB88-vdW": {"core_hours": 289.15}, "HSE06-D3(BJ)": {"core_hours": 106.27, "card_hours": 0.2}, "ωB97M-V": {"core_hours": 319.59, "card_hours": 0.55}, "searches, and other runs": {"core_hours": 1190.75, "card_hours": 0.36}}}